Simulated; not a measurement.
{"series": "A molecule breaks one of a surface atom's bonds (the etchant: H₂O; the proton's relay: none; the surface: amorphous Si₂N₂O with 1.7 NH₂, 3.4 OH and 3.4 NH per nm²; the site: 2; the atom's end groups: (NH₂); the atom's bonds to the solid: 3; the kind of bond: one to the solid)", "what_changes": "the bond", "about": "These values are gathered from the members' own records, and the series may have further members that aren't given here. A pair of members is compared in the methods that have both. The methods disagree on it if two put it in opposite orders, each by more than any stated margin, and it's otherwise too close to tell if one is within that margin. Signs are counted likewise. A percentage is null where the mean size is within the margin. Agreement between methods doesn't show that they're right.", "quantities": [{"quantity": "the barrier from the lowest earlier minimum on the surface to the saddle, in eV", "methods_and_checks": ["Plane-wave PAW DFT on slabs in VASP 6.6.1, with no zero-point terms. A learned potential proposed the structures, r²SCAN+rVV10 converged them, and any other method is a single point on those. Where 17 saddles from the same search were set against experiments, mostly for small molecules on silicon and metals, r²SCAN+rVV10's energy from the gas was off by 0.38 eV on average (70% of their mean size), and too low in 16. Against seven measured activation energies of eliminations from silanes, halodisilanes and germanes in the gas, r²SCAN+rVV10 with zero-point terms was off by 0.18 eV on average (8%), and missed our mark on the changes between like reactions (0.28 eV off, or about 100% of their mean size). On those molecules ωB97M-V (7%) and CCSD(T) (5%) met our marks. The highest step of one atom's removal didn't predict the measured activation energies of eight whole etches of Si and SiO₂, and missed our mark. Three of those, all by halogens or their atoms, had a stage for which no path to a stable product was found, and the other five were off by 0.8 eV on average (about 80%). These checks, and any counts of repeated searches, are from calculations in our DFT code, another code. The quickest 26 of 28 steps that were searched afresh in both codes had the same sort of outcome, though in one a search found only a part of the path. Their r²SCAN+rVV10 barriers and other energies differed by a mean 0.018 eV (under 2%), and by at most 0.05 eV but for two reaction energies (0.13 and 0.28 eV), whose searches probably found different products. The other 2 weren't compared. RPBE has no dispersion term, so can put a state that dispersion binds, as it does a large adsorbed molecule, far too high. The methods' agreement is therefore also counted without it."], "members": [{"member": "to *N (a back bond)", "note": "Its own record lists a doubt.", "r²SCAN+rVV10": 1.6, "HSE06-D3(BJ)": 1.7, "rev-vdW-DF2": 1.52, "RPBE": 1.49}, {"member": "to *O (a back bond)", "note": "Its own record lists a doubt.", "r²SCAN+rVV10": 1.53, "HSE06-D3(BJ)": 1.64, "rev-vdW-DF2": 1.5, "RPBE": 1.65}], "agreement": {"margin": 0.03, "all methods but RPBE": {"on_each_member's_sign": {"agree": 2, "disagree": 0}, "on_each_pair's_order": {"agree": 0, "disagree": 0, "too_close_to_tell": 1}}, "all methods": {"on_each_member's_sign": {"agree": 2, "disagree": 0}, "on_each_pair's_order": {"agree": 0, "disagree": 1}}, "HSE06-D3(BJ) against r²SCAN+rVV10": {"on_each_member's_sign": {"agree": 2, "disagree": 0}, "on_each_pair's_order": {"agree": 1, "disagree": 0}, "mean_difference": 0.105, "mean_absolute_difference_as_percent_of_the_mean_size": 6.7, "mean_absolute_difference_in_changes_between_members_as_percent_of_their_mean_size": 14.3}, "rev-vdW-DF2 against r²SCAN+rVV10": {"on_each_member's_sign": {"agree": 2, "disagree": 0}, "on_each_pair's_order": {"agree": 0, "disagree": 0, "too_close_to_tell": 1}, "mean_difference": -0.055, "mean_absolute_difference_as_percent_of_the_mean_size": 3.5, "mean_absolute_difference_in_changes_between_members_as_percent_of_their_mean_size": 71.4}, "RPBE against r²SCAN+rVV10": {"on_each_member's_sign": {"agree": 2, "disagree": 0}, "on_each_pair's_order": {"agree": 0, "disagree": 1}, "mean_difference": 0.005, "mean_absolute_difference_as_percent_of_the_mean_size": 7.3, "mean_absolute_difference_in_changes_between_members_as_percent_of_their_mean_size": 328.6}}}, {"quantity": "the largest rise on the whole way from the reactants to the products, any desorption included, in eV", "methods_and_checks": ["Plane-wave PAW DFT on slabs in VASP 6.6.1, with no zero-point terms. A learned potential proposed the structures, r²SCAN+rVV10 converged them, and any other method is a single point on those. Where 17 saddles from the same search were set against experiments, mostly for small molecules on silicon and metals, r²SCAN+rVV10's energy from the gas was off by 0.38 eV on average (70% of their mean size), and too low in 16. Against seven measured activation energies of eliminations from silanes, halodisilanes and germanes in the gas, r²SCAN+rVV10 with zero-point terms was off by 0.18 eV on average (8%), and missed our mark on the changes between like reactions (0.28 eV off, or about 100% of their mean size). On those molecules ωB97M-V (7%) and CCSD(T) (5%) met our marks. The highest step of one atom's removal didn't predict the measured activation energies of eight whole etches of Si and SiO₂, and missed our mark. Three of those, all by halogens or their atoms, had a stage for which no path to a stable product was found, and the other five were off by 0.8 eV on average (about 80%). These checks, and any counts of repeated searches, are from calculations in our DFT code, another code. The quickest 26 of 28 steps that were searched afresh in both codes had the same sort of outcome, though in one a search found only a part of the path. Their r²SCAN+rVV10 barriers and other energies differed by a mean 0.018 eV (under 2%), and by at most 0.05 eV but for two reaction energies (0.13 and 0.28 eV), whose searches probably found different products. The other 2 weren't compared. RPBE has no dispersion term, so can put a state that dispersion binds, as it does a large adsorbed molecule, far too high. The methods' agreement is therefore also counted without it."], "members": [{"member": "to *N (a back bond)", "note": "Its own record lists a doubt.", "r²SCAN+rVV10": 1.6, "HSE06-D3(BJ)": 1.7, "rev-vdW-DF2": 1.52, "RPBE": 1.49}, {"member": "to *O (a back bond)", "note": "Its own record lists a doubt.", "r²SCAN+rVV10": 1.53, "HSE06-D3(BJ)": 1.64, "rev-vdW-DF2": 1.5, "RPBE": 1.65}], "agreement": {"margin": 0.03, "all methods but RPBE": {"on_each_member's_sign": {"agree": 2, "disagree": 0}, "on_each_pair's_order": {"agree": 0, "disagree": 0, "too_close_to_tell": 1}}, "all methods": {"on_each_member's_sign": {"agree": 2, "disagree": 0}, "on_each_pair's_order": {"agree": 0, "disagree": 1}}, "HSE06-D3(BJ) against r²SCAN+rVV10": {"on_each_member's_sign": {"agree": 2, "disagree": 0}, "on_each_pair's_order": {"agree": 1, "disagree": 0}, "mean_difference": 0.105, "mean_absolute_difference_as_percent_of_the_mean_size": 6.7, "mean_absolute_difference_in_changes_between_members_as_percent_of_their_mean_size": 14.3}, "rev-vdW-DF2 against r²SCAN+rVV10": {"on_each_member's_sign": {"agree": 2, "disagree": 0}, "on_each_pair's_order": {"agree": 0, "disagree": 0, "too_close_to_tell": 1}, "mean_difference": -0.055, "mean_absolute_difference_as_percent_of_the_mean_size": 3.5, "mean_absolute_difference_in_changes_between_members_as_percent_of_their_mean_size": 71.4}, "RPBE against r²SCAN+rVV10": {"on_each_member's_sign": {"agree": 2, "disagree": 0}, "on_each_pair's_order": {"agree": 0, "disagree": 1}, "mean_difference": 0.005, "mean_absolute_difference_as_percent_of_the_mean_size": 7.3, "mean_absolute_difference_in_changes_between_members_as_percent_of_their_mean_size": 328.6}}}, {"quantity": "the saddle's energy from the gas, in eV", "methods_and_checks": ["Plane-wave PAW DFT on slabs in VASP 6.6.1, with no zero-point terms. A learned potential proposed the structures, r²SCAN+rVV10 converged them, and any other method is a single point on those. Where 17 saddles from the same search were set against experiments, mostly for small molecules on silicon and metals, r²SCAN+rVV10's energy from the gas was off by 0.38 eV on average (70% of their mean size), and too low in 16. Against seven measured activation energies of eliminations from silanes, halodisilanes and germanes in the gas, r²SCAN+rVV10 with zero-point terms was off by 0.18 eV on average (8%), and missed our mark on the changes between like reactions (0.28 eV off, or about 100% of their mean size). On those molecules ωB97M-V (7%) and CCSD(T) (5%) met our marks. The highest step of one atom's removal didn't predict the measured activation energies of eight whole etches of Si and SiO₂, and missed our mark. Three of those, all by halogens or their atoms, had a stage for which no path to a stable product was found, and the other five were off by 0.8 eV on average (about 80%). These checks, and any counts of repeated searches, are from calculations in our DFT code, another code. The quickest 26 of 28 steps that were searched afresh in both codes had the same sort of outcome, though in one a search found only a part of the path. Their r²SCAN+rVV10 barriers and other energies differed by a mean 0.018 eV (under 2%), and by at most 0.05 eV but for two reaction energies (0.13 and 0.28 eV), whose searches probably found different products. The other 2 weren't compared. RPBE has no dispersion term, so can put a state that dispersion binds, as it does a large adsorbed molecule, far too high. The methods' agreement is therefore also counted without it."], "members": [{"member": "to *N (a back bond)", "note": "Its own record lists a doubt.", "r²SCAN+rVV10": 0.68, "HSE06-D3(BJ)": 0.83, "rev-vdW-DF2": 0.68, "RPBE": 1.2}, {"member": "to *O (a back bond)", "note": "Its own record lists a doubt.", "r²SCAN+rVV10": 0.62, "HSE06-D3(BJ)": 0.77, "rev-vdW-DF2": 0.65, "RPBE": 1.34}], "agreement": {"margin": 0.03, "all methods but RPBE": {"on_each_member's_sign": {"agree": 2, "disagree": 0}, "on_each_pair's_order": {"agree": 0, "disagree": 0, "too_close_to_tell": 1}}, "all methods": {"on_each_member's_sign": {"agree": 2, "disagree": 0}, "on_each_pair's_order": {"agree": 0, "disagree": 1}}, "HSE06-D3(BJ) against r²SCAN+rVV10": {"on_each_member's_sign": {"agree": 2, "disagree": 0}, "on_each_pair's_order": {"agree": 1, "disagree": 0}, "mean_difference": 0.15, "mean_absolute_difference_as_percent_of_the_mean_size": 23.1, "mean_absolute_difference_in_changes_between_members_as_percent_of_their_mean_size": 0.0}, "rev-vdW-DF2 against r²SCAN+rVV10": {"on_each_member's_sign": {"agree": 2, "disagree": 0}, "on_each_pair's_order": {"agree": 0, "disagree": 0, "too_close_to_tell": 1}, "mean_difference": 0.015, "mean_absolute_difference_as_percent_of_the_mean_size": 2.3, "mean_absolute_difference_in_changes_between_members_as_percent_of_their_mean_size": 50.0}, "RPBE against r²SCAN+rVV10": {"on_each_member's_sign": {"agree": 2, "disagree": 0}, "on_each_pair's_order": {"agree": 0, "disagree": 1}, "mean_difference": 0.62, "mean_absolute_difference_as_percent_of_the_mean_size": 95.4, "mean_absolute_difference_in_changes_between_members_as_percent_of_their_mean_size": 333.3}}}, {"quantity": "the adsorption energy, in eV", "methods_and_checks": ["Plane-wave PAW DFT on slabs in VASP 6.6.1, with no zero-point terms. A learned potential proposed the structures, r²SCAN+rVV10 converged them, and any other method is a single point on those. Where 17 saddles from the same search were set against experiments, mostly for small molecules on silicon and metals, r²SCAN+rVV10's energy from the gas was off by 0.38 eV on average (70% of their mean size), and too low in 16. Against seven measured activation energies of eliminations from silanes, halodisilanes and germanes in the gas, r²SCAN+rVV10 with zero-point terms was off by 0.18 eV on average (8%), and missed our mark on the changes between like reactions (0.28 eV off, or about 100% of their mean size). On those molecules ωB97M-V (7%) and CCSD(T) (5%) met our marks. The highest step of one atom's removal didn't predict the measured activation energies of eight whole etches of Si and SiO₂, and missed our mark. Three of those, all by halogens or their atoms, had a stage for which no path to a stable product was found, and the other five were off by 0.8 eV on average (about 80%). These checks, and any counts of repeated searches, are from calculations in our DFT code, another code. The quickest 26 of 28 steps that were searched afresh in both codes had the same sort of outcome, though in one a search found only a part of the path. Their r²SCAN+rVV10 barriers and other energies differed by a mean 0.018 eV (under 2%), and by at most 0.05 eV but for two reaction energies (0.13 and 0.28 eV), whose searches probably found different products. The other 2 weren't compared. RPBE has no dispersion term, so can put a state that dispersion binds, as it does a large adsorbed molecule, far too high. The methods' agreement is therefore also counted without it."], "members": [{"member": "to *N (a back bond)", "note": "Its own record lists a doubt.", "r²SCAN+rVV10": -0.92, "HSE06-D3(BJ)": -0.87, "rev-vdW-DF2": -0.85, "RPBE": -0.3}, {"member": "to *O (a back bond)", "note": "Its own record lists a doubt.", "r²SCAN+rVV10": -0.92, "HSE06-D3(BJ)": -0.87, "rev-vdW-DF2": -0.85, "RPBE": -0.3}], "agreement": {"margin": 0.03, "all methods but RPBE": {"on_each_member's_sign": {"agree": 2, "disagree": 0}, "on_each_pair's_order": {"agree": 0, "disagree": 0, "too_close_to_tell": 1}}, "all methods": {"on_each_member's_sign": {"agree": 2, "disagree": 0}, "on_each_pair's_order": {"agree": 0, "disagree": 0, "too_close_to_tell": 1}}, "HSE06-D3(BJ) against r²SCAN+rVV10": {"on_each_member's_sign": {"agree": 2, "disagree": 0}, "on_each_pair's_order": {"agree": 0, "disagree": 0, "too_close_to_tell": 1}, "mean_difference": 0.05, "mean_absolute_difference_as_percent_of_the_mean_size": 5.4, "mean_absolute_difference_in_changes_between_members_as_percent_of_their_mean_size": null}, "rev-vdW-DF2 against r²SCAN+rVV10": {"on_each_member's_sign": {"agree": 2, "disagree": 0}, "on_each_pair's_order": {"agree": 0, "disagree": 0, "too_close_to_tell": 1}, "mean_difference": 0.07, "mean_absolute_difference_as_percent_of_the_mean_size": 7.6, "mean_absolute_difference_in_changes_between_members_as_percent_of_their_mean_size": null}, "RPBE against r²SCAN+rVV10": {"on_each_member's_sign": {"agree": 2, "disagree": 0}, "on_each_pair's_order": {"agree": 0, "disagree": 0, "too_close_to_tell": 1}, "mean_difference": 0.62, "mean_absolute_difference_as_percent_of_the_mean_size": 67.4, "mean_absolute_difference_in_changes_between_members_as_percent_of_their_mean_size": null}}}, {"quantity": "the reaction energy, in eV", "methods_and_checks": ["Plane-wave PAW DFT on slabs in VASP 6.6.1, with no zero-point terms. A learned potential proposed the structures, r²SCAN+rVV10 converged them, and any other method is a single point on those. Where 17 saddles from the same search were set against experiments, mostly for small molecules on silicon and metals, r²SCAN+rVV10's energy from the gas was off by 0.38 eV on average (70% of their mean size), and too low in 16. Against seven measured activation energies of eliminations from silanes, halodisilanes and germanes in the gas, r²SCAN+rVV10 with zero-point terms was off by 0.18 eV on average (8%), and missed our mark on the changes between like reactions (0.28 eV off, or about 100% of their mean size). On those molecules ωB97M-V (7%) and CCSD(T) (5%) met our marks. The highest step of one atom's removal didn't predict the measured activation energies of eight whole etches of Si and SiO₂, and missed our mark. Three of those, all by halogens or their atoms, had a stage for which no path to a stable product was found, and the other five were off by 0.8 eV on average (about 80%). These checks, and any counts of repeated searches, are from calculations in our DFT code, another code. The quickest 26 of 28 steps that were searched afresh in both codes had the same sort of outcome, though in one a search found only a part of the path. Their r²SCAN+rVV10 barriers and other energies differed by a mean 0.018 eV (under 2%), and by at most 0.05 eV but for two reaction energies (0.13 and 0.28 eV), whose searches probably found different products. The other 2 weren't compared. RPBE has no dispersion term, so can put a state that dispersion binds, as it does a large adsorbed molecule, far too high. The methods' agreement is therefore also counted without it."], "members": [{"member": "to *N (a back bond)", "note": "Its own record lists a doubt. It's to the lowest product found. The path's own is -0.03 eV in r²SCAN+rVV10. ", "r²SCAN+rVV10": -0.49, "HSE06-D3(BJ)": -0.39, "rev-vdW-DF2": -0.31, "RPBE": 0.38}, {"member": "to *O (a back bond)", "note": "Its own record lists a doubt. It's to the lowest product found, which is at another bond or site than the path. The path's own is +0.21 eV in r²SCAN+rVV10.", "r²SCAN+rVV10": -0.31, "HSE06-D3(BJ)": -0.29, "rev-vdW-DF2": -0.19, "RPBE": 0.3}], "agreement": {"margin": 0.03, "all methods but RPBE": {"on_each_member's_sign": {"agree": 2, "disagree": 0}, "on_each_pair's_order": {"agree": 1, "disagree": 0}}, "all methods": {"on_each_member's_sign": {"agree": 0, "disagree": 2}, "on_each_pair's_order": {"agree": 0, "disagree": 1}}, "HSE06-D3(BJ) against r²SCAN+rVV10": {"on_each_member's_sign": {"agree": 2, "disagree": 0}, "on_each_pair's_order": {"agree": 1, "disagree": 0}, "mean_difference": 0.06, "mean_absolute_difference_as_percent_of_the_mean_size": 15.0, "mean_absolute_difference_in_changes_between_members_as_percent_of_their_mean_size": 44.4}, "rev-vdW-DF2 against r²SCAN+rVV10": {"on_each_member's_sign": {"agree": 2, "disagree": 0}, "on_each_pair's_order": {"agree": 1, "disagree": 0}, "mean_difference": 0.15, "mean_absolute_difference_as_percent_of_the_mean_size": 37.5, "mean_absolute_difference_in_changes_between_members_as_percent_of_their_mean_size": 33.3}, "RPBE against r²SCAN+rVV10": {"on_each_member's_sign": {"agree": 0, "disagree": 2}, "on_each_pair's_order": {"agree": 0, "disagree": 1}, "mean_difference": 0.74, "mean_absolute_difference_as_percent_of_the_mean_size": 185.0, "mean_absolute_difference_in_changes_between_members_as_percent_of_their_mean_size": 144.4}}}]}